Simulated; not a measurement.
{"formula": "VP2O7", "space_group": "P-1", "property": "relaxed structure and formation energy", "method": {"name": "r²SCAN+U (U = 1 eV on V)", "program": "dft", "known_error": "On oxides and halides with a U in our tests, it missed measured formation enthalpies by 0.03 eV per atom and volumes by 1% on average. Its competing phases and elements may have used any of our builds. Put on one zero, their energies agreed within 0.13 meV per atom in nine of ten, but about one magnetic run in fifty ended in another state."}, "notes": ["DFT took every step of the relaxation. No distortion of lower symmetry was looked for, except any that an order of spins or orbitals brings, so the crystal may be unstable against one.", "The hull is built from a list of measured and predicted phases of these elements, in the same method. Most of those were relaxed by a learned potential and then loosely by DFT, which in a few left the potential's cell as it was.", "The energies of the metals with a U, and of O₂, F₂ and Cl₂, each have a shift that is fitted to measured formation enthalpies.", "A label such as P1 counts that element's sites, in the structure's order.", "The formation energy is relative to V's fitted energy, black P (measured enthalpies usually start from red P or else from white P, which lies higher) and O₂'s fitted energy.", "In our tests on six oxides and oxyhalides of Ti or V with one d electron, the gap in r²SCAN with a U was 0.1 to 0.7 eV too narrow in three, but about 0.8 too wide in the three whose measured gaps are only 0.1 to 0.2 eV.", "r²SCAN+U can choose the wrong magnetic order, or give one to a crystal that really has none.", "A U can give moments to a compound with one d electron that really has none, as it does the metal SrVO₃, and VO₂, whose ions really pair."], "caution": "Some of these results are doubtful; see the notes after them.", "values": {"formation_energy_eV_per_atom": -2.458, "energy_above_hull_meV_per_atom": 0, "band_gap_eV": 1.07, "gap_is_direct": false, "least_direct_gap_eV": 1.11, "density_g_per_cm3": 2.71, "volume_Å3_per_atom": 13.79, "magnetic_order": "ferromagnetic", "kind_of_order_is_decided_in_this_method": true, "net_moment_μB_per_formula_unit": 1.0, "dimensions_of_bonding": 3, "is_polar": false, "nearest_neighbours_Å": {"P–O": 1.5, "V–O": 1.84}, "neighbours": {"V": "6 O at 1.84 to 1.98 Å [VO₆ octahedron, angles 87 to 94°]", "P1 and P2": "4 O at 1.50 to 1.61 Å", "O1": "2 P at 1.59 and 1.61 Å (126° apart)", "O2, O3, O4, O5, O6 and O7": "1 P at 1.50 to 1.53 Å and 1 V at 1.84 to 1.98 Å (P–O–V 133 to 152°)"}, "lowest_mixture_of_other_formulas": [{"formula": "V2P5O16", "space_group": "P2/c", "share_of_atoms": 0.767, "formation_energy_eV_per_atom": -2.464, "structure_is_from": "the Materials Project"}, {"formula": "VO(PO4)", "space_group": "P4/n", "share_of_atoms": 0.233, "formation_energy_eV_per_atom": -2.397, "structure_is_from": "the Materials Project"}], "energy_above_that_mixture_meV_per_atom": -10}, "measured": ["Measured: volume 13.61 Å³/atom (293 K, diffraction)."], "structure": {"cell": {"a": 6.095, "b": 6.15, "c": 7.891, "alpha": 103.02, "beta": 95.69, "gamma": 104.07}, "sites": [["V", "2i", 0.1956, 0.3652, 0.2231], ["P", "2i", 0.0371, 0.8161, 0.1907], ["P", "2i", 0.2525, 0.5134, 0.6662], ["O", "2i", 0.1277, 0.2564, 0.6718], ["O", "2i", 0.1227, 0.6736, 0.7611], ["O", "2i", 0.1228, 0.2159, 0.979], ["O", "2i", 0.1637, 0.0675, 0.2742], ["O", "2i", 0.1959, 0.6605, 0.1721], ["O", "2i", 0.2588, 0.5186, 0.4781], ["O", "2i", 0.4936, 0.5764, 0.773]], "relaxed_in": "r²SCAN+U (U = 1 eV on V)", "before_relaxation": {"source": "a calculated one from the Open Quantum Materials Database", "space_group": "P-1", "cell": {"a": 6.086, "b": 6.086, "c": 7.706, "alpha": 103.5, "beta": 95.87, "gamma": 105.24}, "sites": [["V", "2i", 0.1995, 0.37, 0.2213], ["P", "2i", 0.0463, 0.8238, 0.1986], ["P", "2i", 0.2524, 0.5221, 0.6698], ["O", "2i", 0.1099, 0.255, 0.656], ["O", "2i", 0.1245, 0.6855, 0.7685], ["O", "2i", 0.1273, 0.204, 0.9689], ["O", "2i", 0.1816, 0.081, 0.2902], ["O", "2i", 0.2061, 0.669, 0.1666], ["O", "2i", 0.2723, 0.5442, 0.4805], ["O", "2i", 0.486, 0.5727, 0.7898]]}}, "notes_on_the_results": {"notes": ["Through its 6 O, V shares corners with 6 P. Through its 4 O, each P shares corners with 3 V and 1 P (P–O–P 126°).", "Another structure of this formula, a measured one (COD 1526398) in space group P2_1, is level with the crystal, and its volume is about 9% smaller.", "Occupations of the d shells' natural orbitals, out of 1 for each spin, with U = 1 eV on V: V, majority 0.98, 0.32, 0.27, 0.23, 0.22 and minority 0.28, 0.26, 0.17 × 2, 0.11.", "The electrons with a U may settle in several states, and this is the lowest that a search found in this cell.", "The band gap is indirect, from the zone-boundary point k = (0.5, 0, −0.5) to a point near k = (−0.32, 0.17, 0.05). Both edges of the gap belong to the majority spin. The least direct gap within one spin lies at a point near k = (0.37, 0.01, −0.38). Here k is in the reciprocal axes of the conventional cell."]}, "run_times": {"relaxation_and_ground_state": ["The learned potential PET-OMat, first guess at the structure, which DFT may not use (20 atoms): 16 s on 4 vCPUs (AMD EPYC).", "r²SCAN+U single point, 54 runs (spin-polarised): from 5 s (20 atoms, 45 k-points, light settings) to 6.6 min (80 atoms, 48 k-points) on 16 vCPUs, summing to 27 min.", "r²SCAN+U single point, 6 runs (20 atoms, light settings): from 11 s (18 k-points, spin-polarised) to 22 s (45 k-points) on 4 vCPUs (Intel Xeon), summing to 90 s.", "r²SCAN+U search for the lowest filling of the orbitals, 4 runs (20 atoms, 12 k-points, spin-polarised, light settings): 18 to 91 s each on 4 vCPUs (Intel Xeon), summing to 3.6 min.", "r²SCAN+U relaxation, 3 runs (20 atoms, spin-polarised): from 33 s (30 k-points, 9 steps) to 71 s (75 k-points, 9 steps) on 16 vCPUs (Intel Xeon), summing to 2.6 min.", "r²SCAN+U single point with band energies, 3 runs (20 atoms, 192 k-points, spin-polarised): from 51 s (bands at 38 k-points) to 80 s (bands at 45 k-points) on 16 vCPUs (Intel Xeon), summing to 3.2 min.", "Together these used 9.2 vCPU-hours."]}}